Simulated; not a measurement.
{"fragment": "cyclo[CH2CH2CH2CH2CH]", "formula": "C5H9", "face": "tetragonal MoSi₂(110)", "about": "Part of a network of reactions for the thermal atomic layer deposition of MoSi2 on itself. The slab was cut from the crystal at rev-vdW-DF2's lattice (a = 3.215, c = 7.867 Å), and is 6.8 Å thick, with its lowest 50% of atoms held and Mo and Si outermost. In rev-vdW-DF2 its surface energy is 8% above that of the lowest face that was tried, (112), at chemical potentials midway between those of the film's equilibria with its two neighbouring solids. In rev-vdW-DF2's tests of this slab with Cl, CO and an adatom, a finer k-mesh than the energies' moved an energy of adsorption by up to 0.005 eV (0.2%), a wider cell (where the site was the same) by 0.007 eV (0.3%), and more held layers by 0.04 eV (2.1%), where the percentages are of those energies' mean size. The film is taken to be this form of the crystal, though it may grow in another, or be amorphous.", "method": "Plane-wave PAW DFT. rev-vdW-DF2 made the structures and vibrations, from starts that learned potentials proposed, and r²SCAN+rVV10, optB88-vdW and RPBE are single points on those structures. optB88-vdW is close kin to rev-vdW-DF2, so their agreement shows little, and RPBE has no dispersion, so it binds large fragments too weakly. A star marks what is adsorbed. Each fragment is alone in its cell on a clean face, where a film that grows is crowded and rough. Energies are electronic, with no zero-point energy unless they say so. The slab is Mo28Si56, with its lowest 42 atoms held, in a cell of 1.25 nm² by 25 Å, with a dipole correction. Its k-mesh is 2×2 shifted for structures and 3×3 for energies, which are extrapolated from a Gaussian smearing of 0.2 eV. Each energy had a search for lower electronic states. rev-vdW-DF2's also tested for a magnet, and the other methods have spin only where it found one. Free molecules and solids were relaxed in rev-vdW-DF2 too, in cells and meshes of their own, and each method has one cutoff for them and the slab. Atoms count as bonded within 1.22 times the sum of their covalent radii plus 0.1 Å, and hollows of different stacking aren't told apart. Wavenumbers are with the slab held still, so by the reduced mass the stretch of a bond to one of its atoms is too low, by up to about half where that atom is much the lighter.", "search": "The learned potential PET-MAD relaxed 112 starts, which were made by docking it at random sites. It then tried 96 changes to the lowest. Another learned potential relaxed 144 more starts. DFT relaxed 5 of the proposed structures.", "known_errors": ["Against 9 binding energies of H, O and small molecules on Ru, Rh and Ir, derived from measurements, the mean absolute error was 0.33 eV (29% of the mean size) in rev-vdW-DF2, 0.49 (43%) in r²SCAN+rVV10, 0.33 (29%) in optB88-vdW and 0.29 (25%) in RPBE. In rev-vdW-DF2, all of them were too strong. RPBE's error is mostly that of NH₃ and two alkanes, which it binds too weakly or not at all. In rev-vdW-DF2, 7 differences between them of over 0.2 eV (0.61 on average) were 25% off, and 100% had the right sign. So rev-vdW-DF2 missed our pass mark (0.2 eV and 25%, with differences under 50% off and 85% right in sign). Trends between faces are barely tested. No measured case had a halogen, a precursor or a large ligand, or was on Mo or a compound.", "A random 75 early fragments were searched again, about three times as hard and from another seed. In rev-vdW-DF2 that found a state over 0.1 eV lower (3% of a mean formation energy) in 6 of them, by at most 0.8 eV. The larger ones among them had had about 50 to 65 starts on PET-MAD, where later ones have 112."], "formation_energy_eV": {"reaction": "5 CH4(g) → cyclo[CH2CH2CH2CH2CH]* + 5.5 H2(g)", "rev-vdW-DF2": 3.41, "r²SCAN+rVV10": 3.9, "optB88-vdW": 3.36, "RPBE": 5.08, "range": "1.72 eV, 44% of their mean size (0.54 eV without RPBE)", "signs": "agree"}, "in_rev-vdW-DF2": {"bonded": "C to 1 Si", "bonds_to_the_slab_Å": {"C1–Si(s)": [1.95]}, "own_bonds_Å": {"C1–C3": 1.54, "C3–C6": 1.54, "C6–C9": 1.53, "C1–C12": 1.55, "C9–C12": 1.54}, "bader_charge_e": -0.62, "bader_charges_e": {"C1": -0.57, "C3": 0.03, "C6": 0.04, "C9": 0.04, "C12": 0.03}, "work_function_eV": {"clean": 4.45, "with_it": 3.93}, "largest_move_of_a_slab_atom_Å": 0.37, "poses_and_their_eV_above_it_on_the_structures_mesh": [["C to 1 Si", 0.0], ["C to 1 Si; H to 1 Mo", 0.0], ["C to 1 Mo (×2); H to 1 Mo", 0.25], ["C to 1 Mo", 0.29]], "structure_Å": "C1 0.00 0.00 2.30; H2 -1.03 0.10 2.70; C3 0.86 1.19 2.80; H4 0.27 2.09 3.02; H5 1.64 1.49 2.03; C6 1.65 0.64 3.99; H7 2.56 1.22 4.21; H8 1.02 0.66 4.89; C9 1.95 -0.81 3.58; H10 2.24 -1.45 4.43; H11 2.79 -0.82 2.86; C12 0.66 -1.28 2.89; H13 -0.02 -1.79 3.59; H14 0.91 -2.06 2.12; Si(s) -0.10 -0.04 0.36"}, "run_times": ["a search for a fragment's poses with the learned potential PET-MAD (98 atoms): 672 s on 16 vCPUs (AMD EPYC).", "relaxations with a learned potential, and not DFT (98 atoms): 29 s on one shared H100.", "rev-vdW-DF2 relaxation of a slab, 6 runs (84 to 98 atoms): 23 to 290 s each on 16 vCPUs (AMD EPYC).", "rev-vdW-DF2 single point on a slab, with a search for lower electronic states, 3 runs (84 to 98 atoms): 23 to 488 s each on 16 vCPUs (AMD EPYC, Intel Xeon).", "r²SCAN+rVV10 single point on a slab, with a search for lower electronic states, 2 runs (84 to 98 atoms): 89 to 185 s each on 16 vCPUs (AMD EPYC, Intel Xeon).", "optB88-vdW single point on a slab, with a search for lower electronic states, 2 runs (84 to 98 atoms): 34 to 71 s each on 16 vCPUs (AMD EPYC).", "RPBE single point on a slab, with a search for lower electronic states, 2 runs (84 to 98 atoms): 37 to 75 s each on 16 vCPUs (AMD EPYC, Intel Xeon).", "rev-vdW-DF2 force constants of an adsorbate by finite differences in the DFT code, 3 runs (98 atoms): 427 to 1,431 s each on 16 vCPUs (AMD EPYC, Intel Xeon)."]}